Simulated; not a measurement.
{"formula": "Tl2CmP2S7", "space_group": "C2/m", "property": "electric field gradients and quadrupole couplings", "method": {"name": "r²SCAN+rVV10", "program": "dft", "known_error": "In our tests on 74 crystals, none a known magnet or with a U, 83 quadrupole couplings lay typically 10% from the measured ones, but small ones can be far off, and in four salts with nearly degenerate d orbitals Fe's Mössbauer splittings were mostly 1.6 to 3 times too large."}, "notes": ["The gradients are for atoms at rest. Vzz is the tensor's principal value of largest size. A coupling is the size of eQVzz/h, for the isotope's tabulated quadrupole moment Q (Stone, IAEA, INDC(NDS)-0833, 2021). A site's number counts its element's sites in the structure's order.", "Spin–orbit coupling is left out, which can move the gradients at and beside Tl and Cm. In our tests it moved some heavy elements' by next to nothing, and Bi's in Bi₂Se₃ by over half.", "We haven't compared a gradient at Tl1 and Tl2 with measurement, so the known error doesn't cover it.", "The gradients are those of the magnetic state, whose order, uneven filling of the orbitals or slight distortion can give a site a gradient or an asymmetry that the structure's symmetry forbids. Where it makes a site's atoms differ, the largest is given. An NQR line leaves out the hyperfine field of that order, which would split it.", "The remaining notes are on the crystal's structure and ground state.", "Nearly all the compounds of Cm from which the hull is built are copies of like elements' compounds, so a missing competing phase is likelier than usual.", "The gap in r²SCAN+rVV10 is typically 20 to 30% too narrow, by our tests.", "r²SCAN+rVV10 can choose the wrong magnetic order, or give one to a crystal that really has none."], "caution": "Some of these results are doubtful; see the notes after them.", "values": {"sites": {"Tl1": {"Vzz_1e21_V_per_m2": 9.93, "asymmetry": 0.65}, "Tl2": {"Vzz_1e21_V_per_m2": -8.44, "asymmetry": 0.12}, "Cm": {"Vzz_1e21_V_per_m2": null}, "P1": {"Vzz_1e21_V_per_m2": 1.04, "asymmetry": 0.03}, "P2": {"Vzz_1e21_V_per_m2": -1.12, "asymmetry": 0.89}, "S1": {"Vzz_1e21_V_per_m2": 16.9, "asymmetry": 0.01, "Vzz_axis": "towards a neighbouring P", "isotope": "33S", "quadrupole_coupling_size_MHz": 28.4, "highest_NQR_line_MHz": 14.2}, "S2": {"Vzz_1e21_V_per_m2": 17.3, "asymmetry": 0.13, "Vzz_axis": "towards a neighbouring P", "isotope": "33S", "quadrupole_coupling_size_MHz": 29.1, "highest_NQR_line_MHz": 14.6}, "S3": {"Vzz_1e21_V_per_m2": 16.4, "asymmetry": 0.27, "Vzz_axis": "towards a neighbouring P", "isotope": "33S", "quadrupole_coupling_size_MHz": 27.5, "highest_NQR_line_MHz": 13.9}, "S4": {"Vzz_1e21_V_per_m2": 16.7, "asymmetry": 0.1, "Vzz_axis": "towards a neighbouring P", "isotope": "33S", "quadrupole_coupling_size_MHz": 28.1, "highest_NQR_line_MHz": 14.1}, "S5": {"Vzz_1e21_V_per_m2": 16.8, "asymmetry": 0.01, "Vzz_axis": "towards a neighbouring P", "isotope": "33S", "quadrupole_coupling_size_MHz": 28.1, "highest_NQR_line_MHz": 14.1}}}, "structure": {"cell": {"a": 20.521, "b": 6.628, "c": 9.274, "beta": 108.58}, "sites": [["Tl", "4i", 0.0126, 0, 0.2584], ["Tl", "4i", 0.3189, 0, 0.6874], ["Cm", "4i", 0.3428, 0, 0.1618], ["P", "4i", 0.1644, 0, 0.057], ["P", "4i", 0.4507, 0, 0.5235], ["S", "4i", 0.2186, 0, 0.9048], ["S", "4i", 0.2301, 0, 0.274], ["S", "4i", 0.4781, 0, 0.7504], ["S", "8j", 0.1004, 0.25, 0.5799], ["S", "8j", 0.1017, 0.2461, 0.0195]], "relaxed_in": "r²SCAN+rVV10", "starting_structure": "a guess, made by putting other elements into another crystal's structure, with its cell estimated from like compounds, by learned potentials and a fit to DFT's volumes"}, "ground_state": {"method": "r²SCAN+rVV10", "program": "dft", "energy_above_hull_meV_per_atom": 0, "magnetic_order": "antiferromagnetic", "kind_of_order_is_decided_in_this_method": false}, "notes_on_the_results": {"notes": ["In 10²¹ V/m², Vzz comes out as −32.7 (asymmetry 0.36) at Cm. That isn't given as a value, since the f shell may be partly filled, and this calculation can't be relied on for which of its orbitals are filled.", "By Löwdin's projections, S1's p orbital along the axis of Vzz holds 1.20 electrons, and the two across it 1.70 each on average; S2's p orbital along the axis of Vzz holds 1.19 electrons, and the two across it 1.68 each on average; S5's p orbital along the axis of Vzz holds 1.19 electrons, and the two across it 1.67 each on average. These counts move charge from anions to cations, so they compare only between sites with like neighbours, and to about 0.03 electron. In our tests such counts followed large changes of a gradient, but not always those of about 10%.", "Where the asymmetry is near 1, Vzz's sign and axis say little.", "The remaining notes are on the crystal's structure and ground state.", "The magnetic order is undecided, since the lowest states are too close to rank with confidence.", "The gap depends on the order: in r²SCAN+rVV10 and on the same k-points, another state, with a net moment of 7.0 μB per formula unit, has a gap that is 0.10 eV narrower."]}, "run_times": {"this_property": ["r²SCAN+rVV10 single point with electric field gradients (24 atoms, 64 k-points, spin-polarised): 2.0 min on 16 vCPUs (Intel Xeon).", "r²SCAN+rVV10 single point (24 atoms, 64 k-points, spin-polarised): 3.7 min on 16 vCPUs (Intel Xeon).", "Together these used 91 vCPU-minutes."]}}